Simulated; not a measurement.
{"formula": "BaRhF6", "space_group": "R-3", "property": "magnetic ground state among collinear orders", "method": {"name": "r²SCAN", "program": "dft", "known_error": "On insulators without a U in our tests, it told rightly whether a magnet has a net moment or is an antiferromagnet in 124 of 135, missed measured ordered moments by 0.4 μB on average, and gave an order to 9 of 22 that really have none. Its competing phases and elements may have used any of our builds. Put on one zero, their energies agreed within 0.13 meV per atom in nine of ten, but about one magnetic run in fifty ended in another state."}, "notes": ["The moments are spins alone, and a site's is that within a sphere whose radius is about 0.4 of its atom's shortest bond. That holds only a third to three quarters of a 4d or 5d ion's spin."], "caution": "Some of these results are doubtful; see the notes after them.", "structure": {"cell": {"a": 5.386, "c": 15.183}, "sites": [["Ba", "3a", 0, 0, 0], ["Rh", "3b", 0, 0, 0.5], ["F", "18f", 0.015, 0.4304, 0.092]], "relaxed_in": "r²SCAN", "starting_structure": "a calculated one from the Alexandria database"}, "values": {"magnetic_order": "ferromagnetic", "kind_of_order_is_decided_in_this_method": false, "net_moment_μB_per_formula_unit": 1.0, "magnetisation_T": 0.092, "site_moments_μB": {"Rh": 0.58, "F": 0.04}, "list_of_orders": [{"order": "parallel spins", "energy_meV_per_magnetic_atom": 0}, {"order": "spins opposed in 2/3 of the Rh–Rh pairs at 5.39 Å and 1/3 at 5.94 Å", "energy_meV_per_magnetic_atom": 0.2}, {"order": "spins opposed in 2/3 of the Rh–Rh pairs at 5.39 Å and 2/3 at 5.94 Å", "energy_meV_per_magnetic_atom": 0.3}, {"order": "spins opposed in none of the Rh–Rh pairs at 5.39 Å and all at 5.94 Å", "energy_meV_per_magnetic_atom": 0.4}]}, "ground_state": {"method": "r²SCAN", "program": "dft", "energy_above_hull_meV_per_atom": 64}, "notes_on_the_results": {"notes": ["By their coarse meshes of k-points, the list's energies can be several meV off.", "The lowest orders that were compared lie within 1 meV per magnetic atom of each other, so in this method the crystal would order only below about 10 K, if at all, unless other pairs of spins couple more strongly.", "The crystal lies 64 meV per atom above another structure of this formula, one built by analogy with a form of BaIrF₆, in space group R-3 too but with its atoms arranged differently.", "Another structure of this formula, one from the Materials Project in space group R-3m, lies 59 meV per atom below the crystal.", "The magnetic order is undecided, since the lowest states are too close to rank with confidence. One of them has opposed spins and no net moment, and the values are for another.", "This is the lowest state found from five collinear starts. The list's distances and energies, per Rh, are from rougher runs with fewer k-points, on the structure relaxed from parallel spins. With the full k-points, and relaxed only where that promised a gain, the best other state lies 0.2 meV per Rh higher. The gap depends on the order: in r²SCAN and on the same k-points, another state, with opposed spins and no net moment, has a gap that is 0.16 eV wider. The list leaves out the state without moments, which lies at +278.", "Without a U, the gap in r²SCAN of a compound with moments on an open d shell can be several times too narrow.", "The ground state leaves out spin–orbit coupling, which is strong on Rh, and can change or remove the moments, and with them the order and any gap."]}}